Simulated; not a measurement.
{"formula": "UHICl", "space_group": "R3m", "property": "altermagnetism and spin splitting", "method": {"name": "r²SCAN+rVV10", "program": "dft", "known_error": "Its classing of a given order agreed with a second analysis for all 137 antiferromagnets in our tests, so it is as sure as the calculated order and structure."}, "notes": ["These values belong to the calculated collinear order, which may well not be the real one, and another order would have others.", "The values leave out spin–orbit coupling.", "The remaining notes are on the crystal's structure and ground state.", "A partly filled 5f shell has several states in r²SCAN, and a calculation can end in one that is up to 0.1 eV per atom above the lowest, with another gap and another ranking of the magnetic orders.", "The moments on uranium are the spins alone, without the orbital moment, which opposes the spin and is usually as large or larger. The real moments on uranium, and their order, may be quite different, or they may vanish.", "r²SCAN puts the filled 5f levels of uranium too high and the empty ones too low, so the real gap may be much wider than r²SCAN's, as it was by 1.5 to 2 eV in our tests of three dioxides.", "With spin–orbit coupling a gap in r²SCAN+rVV10 is usually too narrow, so it needn't be nearer the real one than the gap without.", "r²SCAN+rVV10 can choose the wrong magnetic order, or give one to a crystal that really has none."], "values": {"is_altermagnet": false, "largest_spin_moment_within_a_sphere_μB": 2.33}, "structure": {"cell": {"a": 4.012, "c": 21.362}, "sites": [["U", "3a", 0, 0, 0], ["H", "3a", 0, 0, 0.3361], ["I", "3a", 0, 0, 0.7702], ["Cl", "3a", 0, 0, 0.5856]], "relaxed_in": "r²SCAN+rVV10", "starting_structure": "a calculated one from the Alexandria database"}, "ground_state": {"method": "r²SCAN+rVV10", "program": "dft", "energy_above_hull_meV_per_atom": 15, "magnetic_order": "antiferromagnetic"}, "notes_on_the_results": {"notes": ["In the calculated order, spins are opposed in 2/3 of the U–U pairs at 4.01 Å. The real crystal's pattern can be another.", "It isn't an altermagnet, since a translation takes one spin's atoms to the other's, which makes the two spins' bands the same at every k-point. None of the orders that were searched is one."]}}